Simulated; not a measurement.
{"formula": "CaNiPd2Ga4", "space_group": "R-3m", "property": "Bader charges", "method": {"name": "r²SCAN, with Bader's analysis of the density", "program": "our DFT code", "known_error": "In our tests on over 100 crystals, our DFT code's and VASP's mean charges of an element differed by 0.01 e in the median, and by about 0.3 e at most, in perchlorates, where our DFT code's match a calculation with all the electrons."}, "notes": ["Sites are numbered by element in the order of the structure's list, and are given only where an element's atoms differ by 0.05 e or more.", "A Bader charge is not an oxidation state: in a salt it's usually smaller, and in an alloy it also counts how the atoms share the space.", "Our own script averages the atoms' charges, and gives any maximum of the density on a bond between two like atoms of a non-metal or metalloid to those atoms.", "Electrons between the atoms, as in an electride, count as an atom's unless the density has a maximum there."], "structure": {"cell": {"a": 4.189, "c": 26.84}, "sites": [["Ca", "3a", 0, 0, 0], ["Ni", "3b", 0, 0, 0.5], ["Pd", "6c", 0, 0, 0.2348], ["Ga", "6c", 0, 0, 0.1366], ["Ga", "6c", 0, 0, 0.4055]], "relaxed_in": "r²SCAN", "starting_structure": "a calculated one from the Alexandria database"}, "values": {"mean_charges_e": {"Ca": 1.4, "Ni": -0.29, "Pd": -0.86, "Ga": 0.15}, "charges_of_unlike_sites_e": {"Ga1": 0.41, "Ga2": -0.1}, "mean_basin_volumes_Å3": {"Ca": 14.9, "Ni": 12.6, "Pd": 20.8, "Ga": 16.7}}, "ground_state": {"method": "r²SCAN", "program": "our DFT code", "energy_above_hull_meV_per_atom": 99, "magnetic_order": "none"}, "run_times": {"this_property": ["Our DFT code, r²SCAN single point with Bader charges (8 atoms, 722 k-points): 34 s on 4 vCPUs (Intel Xeon)."]}}